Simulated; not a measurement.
{"formula": "Hf2Fe3Co", "space_group": "R-3m", "property": "magnetic ground state among collinear orders", "method": {"name": "r²SCAN", "program": "dft", "known_error": "On metals of V to Ni other than oxides and halides in our tests, it told rightly whether a magnet has a net moment or is an antiferromagnet in 82 of 96, made strong magnets' net moments 14% too large on average, and gave moments to 13 of 22 that have no magnetic order. Its competing phases and elements may have used any of our builds. Put on one zero, their energies agreed within 0.13 meV per atom in nine of ten, but about one magnetic run in fifty ended in another state."}, "notes": ["The moments are spins alone, and a site's is that within a sphere whose radius is about 0.4 of its atom's shortest bond.", "The values with spin–orbit coupling rest on a further run, with no atom moved and the spins started along c. All the others leave it out.", "Moments that are too large can reverse the polarisation's sign, as they do in iron.", "r²SCAN puts the magnetic metals Cr, Fe and Co too low in energy beside many of their compounds, so one that has been made can seem unstable, most of all where that element is among its competing phases.", "In our tests r²SCAN made most magnetic metals' net moments too large, a few by over half. A weak moment can be several times too large, and even a large one may not be real."], "caution": "Some of these results are doubtful; see the notes after them.", "structure": {"cell": {"a": 4.967, "c": 12.081}, "sites": [["Hf", "6c", 0, 0, 0.3747], ["Fe", "9d", 0.5, 0, 0.5], ["Co", "3a", 0, 0, 0]], "relaxed_in": "r²SCAN", "starting_structure": "a calculated one from the Alexandria database"}, "values": {"magnetic_order": "ferromagnetic", "kind_of_order_is_decided_in_this_method": true, "net_moment_μB_per_formula_unit": 7.11, "magnetisation_T": 0.96, "site_moments_μB": {"Hf": -0.47, "Fe": 2.51, "Co": 1.67}, "spin_polarisation_at_fermi_level_percent": -21, "with_spin_orbit": {"sizes_of_spin_moments_μB": {"Hf": 0.47, "Fe": 2.5, "Co": 1.65}, "net_spin_moment_μB_per_formula_unit": 7.04}, "without_it_on_the_same_k_points": {"sizes_of_spin_moments_μB": {"Hf": 0.48, "Fe": 2.5, "Co": 1.65}, "net_spin_moment_μB_per_formula_unit": 7.03}, "list_of_orders": [{"order": "parallel spins", "energy_meV_per_magnetic_atom": 0}, {"order": "spins opposed in half of the Co–Fe pairs at 2.47 Å and all of the Fe–Fe pairs at 4.27 Å (0.7 μB on Co)", "energy_meV_per_magnetic_atom": 137}, {"order": "spins opposed in 1/6 of the Co–Fe pairs at 2.47 Å and 1/3 of the Fe–Fe pairs at 4.27 Å", "energy_meV_per_magnetic_atom": 144}]}, "ground_state": {"method": "r²SCAN", "program": "dft", "energy_above_hull_meV_per_atom": 23}, "notes_on_the_results": {"notes": ["By their coarse meshes of k-points, the list's energies can be several meV off.", "The polarisation is averaged over about 0.1 eV, and is negative since it favours the minority spin.", "The opposed moments on Hf are too small to count in the order's name, and over 0.5 μB they would make it ferrimagnetic.", "This is the lowest state found from 12 collinear starts. The list's distances and energies, per Fe or Co atom, are from rougher runs with fewer k-points, on the structure relaxed from parallel spins. With the two compared states relaxed and with the full k-points, the best other state lies 123 meV per Fe or Co atom higher. The list leaves out further states, from +266 up."]}}